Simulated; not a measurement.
{"material": "amorphous SiO₂/largely crystalline HfO₂ with an oxide layer of In", "family": "dipole layers between amorphous silica and largely crystalline hafnia", "design": {"dopant": "In", "codopant": null, "share": 50}, "added_cations_1e14_per_cm2": {"In": 7.26}, "method": "Learned potentials made this structure. NEP89 quenched the two films, and PET-MAD relaxed them, and then, with every mass set to 25 u, melted the middle of the stack at 5000 K, held it at 3200 K for 4.5 ps, cooled it to 1400 K in 9 ps and then to 100 K, and relaxed it. r²SCAN at 500 eV (PAW, Γ point, dipole correction) then relaxed it for up to 12 steps, towards 0.12 eV/Å. Atoms tagged 0 stayed where the potentials put them, and those tagged 2 moved as one body. The undoped stacks' and crystalline oxides' values were calculated beforehand in the DFT code, with the same PAW files. A threshold shift is the vacuum step of a blank, which is the same stack with a layer of HfO₂, less this stack's.", "check_against_measurements": "This method missed its check: for six elements, differences between mean shifts were 0.32 V off, where 0.25 was allowed and predicting no change gives 0.44. That supports a large change's direction, and not its size. The other quantities are unchecked. No measured shift was compared for In.", "limits": "There is no silicon channel, gate metal or fixed charge, and the layer was put at the interface by hand. The potentials have no explicit long-range electrostatics. PET-MAD's energies favour large dipoles more than r²SCAN's do, so it probably exaggerates differences between layers. The slab's free faces can set its gap. The melt's height is fixed by an assumed volume for each oxide, which the added thickness mostly repeats.", "note": "This is one small glass. Its step scatters from glass to glass by 0.6 to 1.2 V, depending on the layer, so only the mean of many is a prediction. A state's shares are as the DFT code divides it among the atoms, and another division would give other shares.", "zero_of_the_shifts": "The blank only adds HfO₂ to HfO₂, which should shift nothing, yet its vacuum step lies 0.26 ± 0.05 V from that of the stack with no layer, for an unknown cause. So the zero of these shifts is unsure by about that much, and those from the blank were mostly more negative than the measured ones. This layer's mean shift is negative from the blank and positive from the stack with no layer, so the calculation doesn't show which way it moves a threshold.", "threshold_shift_of_all_cells_V": {"mean": -0.026, "standard_error": 0.066, "cells": 124, "mean_from_the_stack_with_no_layer": 0.25}, "r2SCAN": {"vacuum_step_hafnia_less_silica_eV": -1.103, "slab_gap_eV": 2.766, "highest_filled_state_shares": {"O": 0.96, "Si": 0.02, "Hf": 0.01, "In": 0.02}, "lowest_empty_state_shares": {"O": 0.54, "Si": 0.06, "Hf": 0.01, "In": 0.4}, "threshold_shift_V": -0.485, "largest_force_left_eV_per_angstrom": 0.09, "dopants": {"In": {"effective_coordination_number": 4.5, "oxygen_bond_angstrom": 2.114, "share_of_its_oxygens_on_Si": 0.55, "share_of_its_oxygens_on_Hf": 0.58}}, "Si_O_Si_bridges": 39, "oxygens_on_one_Si": 18, "O_O_bonds": 0}, "structure_from_the_learned_potentials": {"cell_angstrom": [10.5, 10.5, 29.0], "elements": "O Si O O Si O O O O O O O Si Si O O Si Si O O Si O O O O O O Si Si O Si Si O Si Si Si O Si O O O Si Si O O O O O Si Si O O Si Si O O O O O O Si O O O O Si O O O O Si O O O O Hf O O Hf O O O O O O O Hf O O O O O O Hf O O O O Hf O O O Hf Hf O O Hf Hf O O O O O O O O Hf O Hf O Hf Hf O Hf O Hf O Hf O Hf Hf O Hf O O Hf O Hf Hf O O Hf O Hf In O In O In O In O O O O In O O O O In In In O", "tags": "11101010001001110000010010011111101100010101111100010010000101001011001012222211221111222121212211221211112221111112122212222121211121212221121111111111111111111111", "positions_angstrom": [[2.221, 6.622, 9.267], [0.538, 1.222, 12.049], [8.434, 2.758, 12.125], [10.174, 3.996, 5.243], [5.22, 1.197, 11.664], [6.128, 1.006, 5.72], [5.436, 1.546, 10.093], [4.032, 7.667, 8.344], [0.287, 7.834, 7.558], [8.171, 8.088, 7.908], [4.917, 4.185, 14.502], [9.475, 1.37, 5.634], [5.433, 10.312, 6.615], [3.172, 5.231, 9.36], [10.245, 4.426, 14.163], [9.832, 8.443, 9.897], [9.619, 8.668, 8.308], [2.504, 10.096, 6.876], [2.319, 4.42, 5.621], [2.261, 8.677, 6.074], [0.765, 8.012, 6.014], [6.954, 6.979, 10.048], [1.303, 0.606, 6.503], [10.314, 9.224, 5.403], [7.027, 4.979, 11.547], [5.412, 8.695, 6.297], [7.575, 3.194, 5.544], [8.303, 2.724, 16.522], [4.233, 2.745, 14.171], [4.674, 5.451, 10.033], [5.87, 5.971, 11.054], [8.204, 1.387, 11.406], [10.238, 3.887, 9.707], [4.936, 7.294, 7.04], [2.771, 9.811, 11.844], [0.716, 4.187, 10.945], [6.409, 2.52, 7.847], [6.594, 1.3, 8.908], [6.242, 6.45, 7.487], [2.24, 4.402, 10.427], [8.523, 5.543, 8.466], [8.592, 8.029, 14.287], [10.264, 0.127, 6.287], [7.937, 1.26, 9.784], [10.379, 5.456, 11.637], [1.767, 0.486, 11.301], [4.605, 2.385, 12.579], [5.174, 6.77, 12.264], [9.132, 2.937, 5.951], [0.816, 5.0, 5.875], [6.099, 10.469, 8.098], [2.826, 8.618, 10.73], [6.217, 2.586, 6.222], [9.75, 4.507, 8.34], [0.58, 0.936, 13.644], [9.269, 3.171, 7.555], [0.504, 5.069, 7.473], [4.152, 6.164, 6.163], [0.719, 6.55, 5.31], [4.301, 10.39, 11.905], [3.755, 4.588, 6.394], [9.716, 3.577, 16.562], [2.544, 9.824, 8.468], [3.454, 4.271, 7.957], [8.072, 9.451, 13.809], [7.463, 6.754, 8.48], [5.099, 1.525, 14.983], [2.67, 2.768, 14.556], [3.888, 0.28, 6.474], [4.923, 3.544, 5.895], [2.776, 8.233, 9.18], [9.679, 10.195, 7.75], [1.142, 9.724, 19.064], [2.84, 2.425, 21.737], [0.114, 2.416, 21.932], [4.244, 7.666, 22.228], [2.872, 0.668, 23.688], [8.124, 0.668, 23.689], [4.462, 0.45, 16.724], [4.338, 2.298, 17.748], [0.108, 5.913, 21.937], [8.118, 4.167, 23.703], [9.214, 4.204, 19.836], [4.148, 4.118, 19.982], [7.838, 7.499, 15.627], [1.468, 4.815, 19.652], [9.491, 4.163, 22.228], [2.868, 4.165, 23.698], [0.434, 0.662, 23.747], [6.582, 5.916, 17.828], [2.832, 5.911, 21.74], [2.975, 10.386, 15.662], [8.082, 5.911, 21.742], [7.931, 5.964, 19.407], [8.091, 2.427, 21.742], [0.115, 9.411, 21.929], [3.98, 9.062, 17.736], [3.873, 5.606, 17.784], [1.582, 2.416, 23.32], [8.121, 7.664, 23.693], [9.299, 7.735, 20.098], [5.68, 7.671, 23.757], [2.933, 7.179, 16.765], [7.773, 2.264, 19.704], [2.576, 6.608, 14.802], [3.744, 0.59, 20.005], [4.244, 4.167, 22.227], [6.833, 2.419, 23.325], [5.361, 9.416, 21.936], [4.839, 7.225, 15.829], [1.096, 2.512, 18.493], [6.182, 9.914, 16.313], [4.092, 7.632, 20.192], [1.211, 5.648, 16.9], [9.444, 6.204, 18.113], [0.43, 7.664, 23.752], [5.437, 4.16, 17.976], [5.684, 0.667, 23.75], [9.496, 7.662, 22.225], [5.677, 4.167, 23.756], [6.385, 7.857, 16.919], [4.25, 0.669, 22.224], [2.869, 7.664, 23.695], [6.828, 5.916, 23.328], [5.365, 2.42, 21.935], [7.988, 9.564, 19.646], [5.358, 5.919, 21.941], [0.078, 7.996, 18.299], [2.839, 9.414, 21.739], [0.16, 4.426, 18.26], [1.244, 9.803, 14.952], [8.306, 1.929, 15.125], [1.581, 9.412, 23.32], [6.715, 0.619, 19.615], [8.091, 9.414, 21.74], [3.086, 5.871, 19.674], [0.427, 4.163, 23.754], [9.501, 0.663, 22.222], [6.831, 9.416, 23.322], [6.718, 4.019, 19.523], [9.304, 0.763, 20.121], [1.577, 5.911, 23.324], [8.567, 1.822, 17.879], [3.031, 9.27, 19.548], [6.974, 0.486, 14.561], [2.208, 9.261, 13.236], [8.626, 4.593, 12.841], [10.23, 8.036, 14.48], [0.602, 2.589, 14.981], [6.791, 0.804, 12.187], [2.912, 2.44, 19.479], [2.015, 7.392, 18.775], [6.921, 8.051, 18.921], [0.709, 2.849, 11.86], [6.878, 3.421, 16.798], [4.45, 6.102, 14.036], [1.193, 8.376, 16.537], [0.428, 0.785, 16.13], [9.21, 9.451, 18.0], [8.406, 6.87, 13.078], [9.076, 7.104, 11.15], [0.562, 6.13, 14.968], [10.477, 0.766, 18.166], [9.618, 0.593, 11.531]]}, "structure_after_r2SCAN": {"cell_angstrom": [10.5, 10.5, 29.0], "elements": "O Si O O Si O O O O O O O Si Si O O Si Si O O Si O O O O O O Si Si O Si Si O Si Si Si O Si O O O Si Si O O O O O Si Si O O Si Si O O O O O O Si O O O O Si O O O O Si O O O O Hf O O Hf O O O O O O O Hf O O O O O O Hf O O O O Hf O O O Hf Hf O O Hf Hf O O O O O O O O Hf O Hf O Hf Hf O Hf O Hf O Hf O Hf Hf O Hf O O Hf O Hf Hf O O Hf O Hf In O In O In O In O O O O In O O O O In In In O", "tags": "11101010001001110000010010011111101100010101111100010010000101001011001012222211221111222121212211221211112221111112122212222121211121212221121111111111111111111111", "positions_angstrom": [[2.224, 6.648, 9.274], [0.69, 1.223, 11.956], [8.548, 2.839, 11.881], [10.174, 3.996, 5.243], [5.37, 1.23, 11.662], [6.128, 1.006, 5.72], [5.49, 1.575, 10.092], [4.032, 7.667, 8.344], [0.287, 7.834, 7.558], [8.171, 8.088, 7.908], [5.175, 4.191, 14.5], [9.475, 1.37, 5.634], [5.433, 10.312, 6.615], [3.198, 5.258, 9.347], [10.402, 4.428, 14.049], [9.846, 8.475, 9.896], [9.619, 8.668, 8.308], [2.504, 10.096, 6.876], [2.319, 4.42, 5.621], [2.261, 8.677, 6.074], [0.765, 8.012, 6.014], [6.997, 6.972, 10.043], [1.303, 0.606, 6.503], [10.314, 9.224, 5.403], [7.003, 4.989, 11.613], [5.412, 8.695, 6.297], [7.575, 3.194, 5.544], [8.664, 2.718, 16.35], [4.475, 2.77, 14.129], [4.712, 5.469, 9.994], [5.913, 5.996, 11.008], [8.34, 1.408, 11.288], [10.289, 3.876, 9.681], [4.936, 7.294, 7.04], [2.947, 9.841, 11.796], [0.768, 4.198, 10.909], [6.409, 2.52, 7.847], [6.594, 1.3, 8.908], [6.242, 6.45, 7.487], [2.293, 4.426, 10.418], [8.523, 5.543, 8.466], [8.788, 8.037, 14.233], [10.264, 0.127, 6.287], [7.986, 1.206, 9.699], [10.433, 5.472, 11.578], [1.934, 0.494, 11.223], [4.788, 2.456, 12.528], [5.234, 6.896, 12.152], [9.132, 2.937, 5.951], [0.816, 5.0, 5.875], [6.099, 10.469, 8.098], [2.991, 8.639, 10.706], [6.217, 2.586, 6.222], [9.75, 4.507, 8.34], [0.781, 0.923, 13.538], [9.269, 3.171, 7.555], [0.504, 5.069, 7.473], [4.152, 6.164, 6.163], [0.719, 6.55, 5.31], [4.466, 10.422, 11.918], [3.755, 4.588, 6.394], [10.095, 3.536, 16.446], [2.544, 9.824, 8.468], [3.454, 4.271, 7.957], [8.317, 9.438, 13.641], [7.463, 6.754, 8.48], [5.372, 1.534, 14.864], [2.915, 2.779, 14.51], [3.888, 0.28, 6.474], [4.923, 3.544, 5.895], [2.799, 8.25, 9.179], [9.679, 10.195, 7.75], [1.583, 9.706, 18.857], [3.332, 2.416, 21.533], [0.607, 2.407, 21.727], [4.736, 7.657, 22.023], [3.365, 0.659, 23.484], [8.616, 0.659, 23.484], [4.79, 0.477, 16.594], [4.729, 2.328, 17.565], [0.6, 5.904, 21.732], [8.61, 4.158, 23.498], [9.653, 4.181, 19.668], [4.615, 4.128, 19.781], [8.032, 7.61, 15.594], [1.915, 4.765, 19.479], [9.983, 4.154, 22.023], [3.36, 4.156, 23.493], [0.926, 0.652, 23.542], [6.887, 5.972, 17.697], [3.324, 5.902, 21.536], [3.241, 10.395, 15.632], [8.574, 5.902, 21.537], [8.313, 5.968, 19.208], [8.583, 2.418, 21.537], [0.607, 9.402, 21.724], [4.507, 9.002, 17.582], [4.229, 5.57, 17.569], [2.074, 2.407, 23.115], [8.613, 7.655, 23.488], [9.761, 7.735, 19.908], [6.172, 7.662, 23.553], [3.223, 7.081, 16.544], [8.19, 2.269, 19.528], [2.811, 6.534, 14.606], [4.179, 0.571, 19.747], [4.736, 4.158, 22.022], [7.325, 2.41, 23.12], [5.853, 9.407, 21.731], [5.108, 7.234, 15.642], [1.511, 2.496, 18.312], [6.524, 9.984, 16.172], [4.54, 7.604, 19.987], [1.561, 5.616, 16.722], [9.819, 6.174, 17.931], [0.922, 7.655, 23.548], [5.828, 4.188, 17.762], [6.176, 0.658, 23.545], [9.988, 7.653, 22.02], [6.169, 4.158, 23.551], [6.549, 7.943, 16.864], [4.742, 0.66, 22.019], [3.361, 7.655, 23.49], [7.32, 5.907, 23.123], [5.858, 2.411, 21.73], [8.414, 9.564, 19.472], [5.85, 5.91, 21.736], [0.466, 7.976, 18.143], [3.331, 9.406, 21.534], [0.573, 4.395, 18.115], [1.506, 9.82, 14.889], [8.649, 1.968, 14.922], [2.073, 9.402, 23.115], [7.148, 0.614, 19.512], [8.583, 9.405, 21.535], [3.512, 5.858, 19.474], [0.919, 4.154, 23.549], [9.993, 0.654, 22.017], [7.323, 9.407, 23.117], [7.165, 4.014, 19.28], [9.76, 0.766, 19.917], [2.069, 5.902, 23.119], [8.878, 1.776, 17.68], [3.466, 9.241, 19.357], [7.288, 0.509, 14.428], [2.409, 9.267, 13.181], [8.702, 4.583, 12.818], [10.427, 8.003, 14.385], [0.843, 2.604, 14.829], [6.955, 0.844, 12.134], [3.34, 2.449, 19.29], [2.419, 7.369, 18.59], [7.331, 8.049, 18.811], [0.828, 2.851, 11.811], [7.276, 3.495, 16.568], [4.718, 6.08, 13.913], [1.528, 8.329, 16.358], [0.689, 0.8, 15.992], [9.625, 9.432, 17.828], [8.513, 6.832, 13.085], [9.147, 7.135, 11.166], [0.786, 6.114, 14.818], [10.876, 0.76, 18.023], [9.759, 0.629, 11.434]]}, "run_times": ["melt and quench of 2 cells with the learned potential PET-MAD, 64 runs (164 atoms): 2,241 to 4,167 s each on 4 vCPUs (AMD EPYC, Intel Xeon).", "r²SCAN relaxation, 127 runs (164 atoms): 98 to 1,196 s each on 16 vCPUs (AMD EPYC, Intel Xeon).", "HSE06 single point, 4 runs (164 atoms): 420 to 508 s each on 16 vCPUs (AMD EPYC)."]}